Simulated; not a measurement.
{"formula": "Cu2InBS4", "space_group": "I-4", "property": "Pockels effect", "method": {"name": "r²SCAN perturbation theory for χ⁽²⁾, the Raman tensors, the Born charges and the vibrations at Γ, in a clamped cell at 0 K and at low optical frequency", "program": "The DFT code, with our own scripts for combining those by Veithen, Gonze and Ghosez's formula", "known_error": "In our tests on ten bulk crystals with gaps over 1.5 eV in r²SCAN, a main entry was typically 16% from the measured one and 0.6 to 1.3 times it, but three or four times off against films of AlN and GaN, and other entries were rougher."}, "notes": ["r is in Voigt's notation, with x, y and z along a, b and c. Symmetry gives the entries that aren't listed, and all change sign in the inverted crystal.", "Each largest value is over all polarisations of the light and directions of the field. The field's sense, which isn't given, is the one that makes r positive, and its parts' signs follow that.", "A field E changes the refractive index n by −n³rE/2.", "Copper's filled 3d levels lie too high in r²SCAN, which often makes the gap far too narrow, so the electrons' response may be several times too large.", "The remaining notes are on the crystal's structure and ground state.", "r²SCAN puts Cu's and Ag's filled d levels too high, so such a compound's gap is typically 0.6 to 1.1 eV too narrow, and can close."], "structure": {"cell": {"a": 5.22, "c": 10.256}, "sites": [["Cu", "2a", 0, 0, 0], ["Cu", "2c", 0, 0.5, 0.25], ["In", "2b", 0, 0, 0.5], ["B", "2d", 0, 0.5, 0.75], ["S", "8g", 0.2027, 0.2654, 0.8564]], "relaxed_in": "r²SCAN", "starting_structure": "a calculated one, made by putting other elements into a structure from the Materials Project or the Crystallography Open Database and relaxing it with the learned potential PET-OMat"}, "values": {"largest_r_pm_per_V": 3.91, "largest_n3r_pm_per_V": 84.0, "largest_n3r_over_the_permittivity_along_the_field_pm_per_V": 8.18, "of_the_largest_r": {"light_polarised": "at θ = 52° from z and φ = 2° from x", "field": "at θ = 61° from z and φ = 19° from x", "electrons_part_pm_per_V": 3.64, "ions_part_pm_per_V": 0.27, "clamped_permittivity_along_the_field": 10.3, "vibrations_that_give_most": [{"frequency_cm-1": 189, "part_pm_per_V": 0.48, "kinetic_energy": "58% on S and 28% on Cu"}, {"frequency_cm-1": 285, "part_pm_per_V": -0.09, "kinetic_energy": "86% on S"}]}, "r_pm_per_V": {"r51": 3.28, "r13": 3.04, "r41": 1.29, "r63": 0.21}, "electrons_parts_pm_per_V": {"r51": 3.31, "r13": 3.37, "r41": 0.04, "r63": 0.04}, "ions_parts_pm_per_V": {"r51": -0.03, "r13": -0.33, "r41": 1.25, "r63": 0.17}, "refractive_indices_for_light_polarised": {"across c": 2.772, "along c": 2.793}}, "ground_state": {"method": "r²SCAN", "program": "dft", "energy_above_hull_meV_per_atom": 27, "magnetic_order": "none"}, "notes_on_the_results": {"notes": ["The electrons' response keeps r²SCAN's own gap, which is about 1.6 eV on its k-mesh, though a mesh can miss the band edges. The cell is clamped, as above its acoustic resonances, so the part that a piezoelectric strain adds is left out.", "The product n³r is largest for about the same light and field as r.", "The ratio of n³r to the clamped permittivity along the field is largest for about the same light and field as r."]}, "run_times": {"this_property": ["r²SCAN DFPT Raman tensors and χ⁽²⁾ with their ground state (8 atoms, 5×5×5 k-mesh, 9×9×9 k-mesh for the density and further k-points of its own for the field's response): 3.4 min on 16 vCPUs (AMD EPYC).", "r²SCAN DFPT Γ-point phonons, permittivity and Born charges with their ground state (8 atoms, 5×5×5 k-mesh, further k-points of its own for the field's response): 46 s on 16 vCPUs (AMD EPYC).", "Together these used 66 vCPU-minutes."]}}